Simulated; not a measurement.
{"formula": "MnRhSi", "space_group": "Pnma", "property": "magnetocrystalline anisotropy and orbital moments", "method": {"name": "r²SCAN with spin–orbit coupling, in the projected form, by second variation, summed by tetrahedra, without the spins' canting", "program": "dft", "known_error": "On 20 ferromagnetic metals in our tests, given their measured structures and orders, it had the measured easy direction for 16 and the anisotropy constant within a factor of two for 10, but another order can reverse its sign. r²SCAN has no unique form for spins that can tilt. On 60 random magnets with small cells, in the DFT code but with smearing, older PAW data and coarser k-meshes, the spin–orbit part in its multicollinear form, which we trust less, differed from the projected form's by a median of 21%, and had the other sign for 6."}, "notes": ["The anisotropy field is 2K/M, the magnetic hardness is √(K/μ₀M²), and the bound on the energy product is for a coercivity as large as that field.", "The anisotropy is for 0 K, and includes the dipolar energy. We haven't tested the orbital moments against measurements.", "The remaining notes are on the crystal's structure and ground state.", "r²SCAN can give a metal moments that are too large, or that the real one lacks, and can choose the wrong order.", "r²SCAN's large moments on Mn made several metals' volumes over 5% too large in our tests."], "values": {"anisotropy_constant_MJ_per_m3": 0.26, "anisotropy_energy_meV_per_magnetic_atom": 0.067, "easy_axis": "a", "hard_axis": "b", "direction_is_clear_of_the_k_point_error": true, "anisotropy_field_T": 0.6, "magnetic_hardness_parameter": 0.53, "bound_on_the_energy_product_kJ_per_m3": 228, "spin_magnetisation_T": 1.07, "orbital_moments_μB": {"spins along a": {"Mn": 0.021, "Rh": 0.011, "Si": 0.001}, "spins along c": {"Mn": 0.02, "Rh": 0.015, "Si": -0.002}}}, "structure": {"cell": {"a": 6.094, "b": 3.817, "c": 7.175}, "sites": [["Mn", "4c", 0.027, 0.25, 0.1808], ["Rh", "4c", 0.1611, 0.25, 0.564], ["Si", "4c", 0.2736, 0.25, 0.8771]], "relaxed_in": "r²SCAN", "starting_structure": "a calculated one from the Materials Project"}, "ground_state": {"method": "r²SCAN", "program": "dft", "energy_above_hull_meV_per_atom": 0, "magnetic_order": "ferromagnetic"}, "notes_on_the_results": {"notes": ["Spin–orbit coupling is added to the collinear state by second variation. In r²SCAN the spin moments within atomic spheres are Mn 3.76, Rh 0.21, Si −0.09 μB.", "The easiest direction is a. Spins along c cost 0.067 meV per magnetic atom more, and along b, the hardest, 0.198. The barrier between the first two is K = 0.257 MJ/m³, to within about 0.024 from the k-points and how they are summed.", "In meV per magnetic atom, the energy along c less that along a is made of +0.061 from spin–orbit coupling in second variation with smearing, +0.000 from removing the smearing and +0.006 from the dipolar fields between the atoms (without a sample's shape). Half the change in each element's spin–orbit energy is Mn +0.004, Rh +0.051, Si +0.001. That splits what two elements cause together equally between them, and would add up to the first part if second order were exact.", "Orbital moments are means over a site's atoms, projected on orthogonalised (Löwdin) atomic orbitals, in second variation, and positive where parallel to the atom's spin.", "The dipolar part is summed over the spin density of the run without spin–orbit coupling. It leaves out each atom's field on itself, taking an atom to be all the points that lie nearest to it. With touching spheres as the atoms, it would be +0.007 meV per magnetic atom, in place of +0.006.", "In its projected form, r²SCAN sees the spin density only along the direction that is being tested, so a tilt of the spins away from that direction has no exchange field. Symmetry lets the spins cant when they lie along some of these directions. The projected form leaves out the energy of that canting, which can exceed the whole anisotropy, and reverse its sign.", "The finest k-mesh has 1,728 points. The directions' energies are summed on it by tetrahedra, which have no smearing but converge more slowly with the k-mesh. The density, the spin and orbital moments and the elements' shares have a Gaussian smearing of 0.1 eV. The PAW data and the cutoff, of 528 eV, are the defaults of the DFT code."]}, "run_times": {"this_property": ["r²SCAN single point (12 atoms, 216 k-points, spin-polarised): 29 s on 4 vCPUs (Intel Xeon).", "NumPy and SciPy, dipolar sum over the spin density: 5 s on 4 vCPUs (Intel Xeon).", "r²SCAN single point with force-theorem magnetic anisotropy, continued from the converged state (12 atoms, 216 k-points, 1,728-point k-mesh for the non-self-consistent bands, spin-polarised): 4.7 min on 4 vCPUs (Intel Xeon).", "Together these used 21 vCPU-minutes."]}}